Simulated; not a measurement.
{"formula": "MgRuGe", "space_group": "Pnma", "property": "relaxed structure and formation energy", "method": {"name": "r²SCAN", "program": "dft", "known_error": "On alloys and other crystals with few anions or none in our tests, it missed measured formation enthalpies by 0.05 eV per atom and volumes by 1.5% on average. Its competing phases and elements may have used any of our builds. Put on one zero, their energies agreed within 0.13 meV per atom in nine of ten, but about one magnetic run in fifty ended in another state."}, "notes": ["A learned potential took the relaxation's first steps, and DFT finished it. No distortion of lower symmetry was looked for, except any that an order of spins or orbitals brings, so the crystal may be unstable against one.", "The hull is built from a list of measured and predicted phases of these elements, in the same method. Most of those were relaxed by a learned potential and then loosely by DFT, which in a few left the potential's cell as it was.", "In our tests the cohesive energies of 22 transition metals missed by 0.4 eV per atom on average, and a compound carries its elements' errors in proportion.", "The states at the Fermi level are averaged over about 0.1 eV.", "The formation energy is relative to hcp Mg, hcp Ru and diamond Ge."], "structure": {"cell": {"a": 6.759, "b": 4.044, "c": 7.142}, "sites": [["Mg", "4c", 0.0117, 0.25, 0.1664], ["Ru", "4c", 0.1525, 0.25, 0.5483], ["Ge", "4c", 0.2936, 0.25, 0.8665]], "relaxed_in": "r²SCAN", "before_relaxation": {"source": "a calculated one from the Alexandria database", "space_group": "Pnma", "cell": {"a": 6.799, "b": 4.082, "c": 7.202}, "sites": [["Mg", "4c", 0.0104, 0.25, 0.1672], ["Ru", "4c", 0.1533, 0.25, 0.5485], ["Ge", "4c", 0.2934, 0.25, 0.8666]]}}, "values": {"formation_energy_eV_per_atom": -0.333, "energy_above_hull_meV_per_atom": 38, "cohesive_energy_eV_per_atom": 4.3, "band_gap_eV": 0.0, "states_at_fermi_level_per_eV_per_atom": 0.41, "unenhanced_sommerfeld_coefficient_mJ_per_K2_per_mol_of_atoms": 0.95, "density_g_per_cm3": 6.74, "volume_Å3_per_atom": 16.27, "magnetic_order": "none", "dimensions_of_bonding": 3, "is_polar": false, "nearest_neighbours_Å": {"Ru–Ge": 2.43, "Mg–Ge": 2.8}, "neighbours": {"Mg": "5 Ge (2 at 2.80, 1 at 2.87 and 2 at 2.90 Å), 6 Ru at 2.87 to 3.15 Å and 2 Mg at 3.12 Å", "Ru": "4 Ge (2 at 2.43, 1 at 2.47 and 1 at 2.50 Å), 6 Mg at 2.87 to 3.15 Å and 2 Ru at 2.97 Å", "Ge": "4 Ru (2 at 2.43, 1 at 2.47 and 1 at 2.50 Å) and 5 Mg (2 at 2.80, 1 at 2.87 and 2 at 2.90 Å)"}, "shortest_distances_of_other_pairs_Å": {"Ge–Ge": 3.77}, "lowest_mixture_of_other_formulas": [{"formula": "Mg2Ru2Ge", "space_group": "P4/mbm", "share_of_atoms": 0.556, "formation_energy_eV_per_atom": -0.242, "structure_is_from": "OQMD"}, {"formula": "Ru2Ge3", "space_group": "Pbcn", "share_of_atoms": 0.278, "formation_energy_eV_per_atom": -0.326, "structure_is_from": "the Materials Project"}, {"formula": "Mg2Ge", "space_group": "Fm-3m", "share_of_atoms": 0.167, "formation_energy_eV_per_atom": -0.351, "structure_is_from": "the Materials Project"}], "energy_above_that_mixture_meV_per_atom": -50}, "notes_on_the_results": {"notes": ["The crystal lies 38 meV per atom above another structure of this formula, one from OQMD in space group P4/nmm. That structure has a formation energy of −0.371 eV per atom and 17.2 Å³ per atom, and is listed with 6 atoms in its primitive cell. On its own mesh of k-points, that structure's gap is zero in r²SCAN.", "No lower state came from starting with parallel or opposed spins."]}, "run_times": {"relaxation_and_ground_state": ["The learned potential PET-MAD, first guess at the structure, which DFT may not use (12 atoms): 16 s on 4 vCPUs (AMD EPYC).", "r²SCAN single point, 10 runs (12 atoms): from 14 s (168 k-points, light settings) to 50 s (168 k-points, spin-polarised, light settings) on 4 vCPUs (Intel Xeon), summing to 5.3 min.", "r²SCAN single point, 3 runs (spin-polarised, light settings): from 7 s (12 atoms, 168 k-points) to 21 s (24 atoms, 96 k-points) on 16 vCPUs, summing to 42 s.", "r²SCAN relaxation (12 atoms, 192 k-points, 6 steps): 13 s on 16 vCPUs (Intel Xeon).", "r²SCAN single point with band energies (12 atoms, 224 k-points, bands at 222 k-points): 14 s on 16 vCPUs (Intel Xeon).", "Together these used 41 vCPU-minutes."]}}